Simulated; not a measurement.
{"formula": "LiBC4N4", "space_group": "P-43m", "property": "Bader charges", "method": {"name": "r²SCAN, with Bader's analysis of the density", "program": "our DFT code", "known_error": "In our tests on over 100 crystals, our DFT code's and VASP's mean charges of an element differed by 0.01 e in the median, and by about 0.3 e at most, in perchlorates, where our DFT code's match a calculation with all the electrons."}, "notes": ["A Bader charge is not an oxidation state: in a salt it's usually smaller, and in an alloy it also counts how the atoms share the space.", "Our own script averages the atoms' charges, and gives any maximum of the density on a bond between two like atoms of a non-metal or metalloid to those atoms.", "The remaining notes are on the crystal's structure and ground state.", "The gap in r²SCAN is typically 20 to 30% too narrow, by our tests."], "structure": {"cell": {"a": 5.491}, "sites": [["Li", "1a", 0, 0, 0], ["B", "1b", 0.5, 0.5, 0.5], ["C", "4e", 0.3334, 0.3334, 0.3334], ["N", "4e", 0.2125, 0.2125, 0.2125]], "relaxed_in": "r²SCAN", "starting_structure": "a measured one from the Crystallography Open Database"}, "values": {"mean_charges_e": {"Li": 0.91, "B": 2.13, "C": 0.6, "N": -1.36}, "mean_basin_volumes_Å3": {"Li": 3.2, "B": 2.0, "C": 13.0, "N": 25.5}}, "ground_state": {"method": "r²SCAN", "program": "our DFT code", "energy_above_hull_meV_per_atom": 442, "magnetic_order": "none"}, "notes_on_the_results": {"notes": ["The basins leave out 4% of the cell, where the density is under 0.001 electrons per bohr³."]}, "run_times": {"this_property": ["Our DFT code, r²SCAN single point with Bader charges (10 atoms, 256 k-points): 27 s on 4 vCPUs (Intel Xeon)."]}}